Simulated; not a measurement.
{"formula": "Fe2(OH)3Cl", "space_group": "P2_1/c", "property": "relaxed structure and formation energy", "method": {"name": "r²SCAN+U (U = 2.5 eV on Fe)", "program": "dft", "known_error": "On oxides and halides with a U in our tests, it missed measured formation enthalpies by 0.03 eV per atom and volumes by 1% on average. Its competing phases and elements may have used any of our builds. Put on one zero, their energies agreed within 0.13 meV per atom in nine of ten, but about one magnetic run in fifty ended in another state."}, "notes": ["A learned potential took the relaxation's first steps, and DFT finished it. No distortion of lower symmetry was looked for, except any that an order of spins or orbitals brings, so the crystal may be unstable against one.", "The hull is built from a list of measured and predicted phases of these elements, in the same method. Most of those were relaxed by a learned potential and then loosely by DFT, which in a few left the potential's cell as it was.", "The energies of the metals with a U, and of O₂, F₂ and Cl₂, each have a shift that is fitted to measured formation enthalpies.", "The formation energy leaves out zero-point energy, which matters with so much hydrogen.", "A label such as Fe1 counts that element's sites, in the structure's order.", "The formation energy is relative to Fe's fitted energy, O₂'s fitted energy, H₂ molecules and Cl₂'s fitted energy.", "In our tests on oxides, the gap in r²SCAN with a U missed measured ones by 0.5 eV on average, and was about as often too wide as too narrow.", "r²SCAN+U can choose the wrong magnetic order, or give one to a crystal that really has none.", "With a U, an order of the d orbitals can distort a crystal far more than it really does."], "caution": "Some of these results are doubtful; see the notes after them.", "values": {"formation_energy_eV_per_atom": -1.295, "energy_above_hull_meV_per_atom": 0, "band_gap_eV": 2.83, "gap_is_direct": true, "least_direct_gap_eV": 2.83, "density_g_per_cm3": 3.19, "volume_Å3_per_atom": 11.45, "magnetic_order": "ferrimagnetic", "kind_of_order_is_decided_in_this_method": true, "net_moment_μB_per_formula_unit": 0.0, "dimensions_of_bonding": 3, "is_polar": false, "nearest_neighbours_Å": {"O–H": 0.97, "Fe–O": 2.04, "H–Cl": 2.29}, "neighbours": {"Fe1 and Fe2": "4 O at 2.04 to 2.14 Å and 2 Cl at 2.64 to 2.68 Å [FeO₄Cl₂ octahedron, angles 81 to 99°]", "Fe3": "5 O at 2.04 to 2.20 Å and 1 Cl at 2.64 Å [FeO₅Cl octahedron, angles 79 to 101°]", "O1, O2 and O3": "1 H at 0.97 Å and 3 Fe at 2.04 to 2.20 Å", "H1, H2 and H3": "1 O at 0.97 Å, facing 1 Cl at 2.29 to 2.32 Å (O–H···Cl 161 to 163°)", "Cl": "3 H (1 at 2.29, 1 at 2.31 and 1 at 2.32 Å) (bonded to other atoms) and 3 Fe (2 at 2.64 and 1 at 2.68 Å)"}, "shortest_distances_of_other_pairs_Å": {"Fe–Fe": 3.16}, "lowest_mixture_of_other_formulas": [{"formula": "Fe(OH)2", "space_group": "P-3m1", "share_of_atoms": 0.556, "formation_energy_eV_per_atom": -1.252, "structure_is_from": "the Materials Project"}, {"formula": "Fe(OH)Cl", "space_group": "P2_1/c", "share_of_atoms": 0.444, "formation_energy_eV_per_atom": -1.311, "structure_is_by_analogy": true}], "energy_above_that_mixture_meV_per_atom": -17}, "measured": ["Measured at 293 K, in space group Pnma: a = 6.337 Å, b = 6.989 Å and c = 9.346 Å (Zubkova et al., Zeitschrift für Kristallographie, 2019; COD 8104545). The relaxed volume is 0.4% smaller. The relaxed crystal is less symmetric than the measured one: its cell's shape differs by strains of up to 0.5%, and its atoms are displaced by up to 0.16 Å.", "Measured on Fe2H3ClO3 (Pnma): volume 11.50 Å³/atom (293 K, diffraction)."], "structure": {"cell": {"a": 6.996, "b": 9.334, "c": 6.311, "beta": 90.49}, "sites": [["Fe", "2a", 0, 0, 0], ["Fe", "2b", 0.5, 0, 0], ["Fe", "4e", 0.2497, 0.247, 0.3073], ["O", "4e", 0.0554, 0.2203, 0.0673], ["O", "4e", 0.2395, 0.0201, 0.8211], ["O", "4e", 0.4508, 0.215, 0.0457], ["H", "4e", 0.0508, 0.714, 0.9229], ["H", "4e", 0.2422, 0.519, 0.1795], ["H", "4e", 0.4428, 0.7197, 0.938], ["Cl", "4e", 0.2569, 0.5355, 0.8131]], "relaxed_in": "r²SCAN+U (U = 2.5 eV on Fe)", "before_relaxation": {"source": "a measured one from the Crystallography Open Database", "space_group": "Pnma", "cell": {"a": 6.337, "b": 6.989, "c": 9.346}, "sites": [["Fe", "4a", 0, 0, 0], ["Fe", "4c", 0.1983, 0.25, 0.2513], ["O", "4c", 0.1803, 0.25, 0.0187], ["O", "8d", 0.0522, 0.5528, 0.7823], ["H", "4c", 0.306, 0.25, 0.988], ["H", "8d", 0.063, 0.034, 0.72], ["Cl", "4c", 0.1891, 0.25, 0.5347]]}}, "notes_on_the_results": {"notes": ["The crystal's relaxation began in space group Pnma with 36 atoms in the primitive cell, and didn't keep that symmetry.", "Through their 4 O and 2 Cl, Fe1 and Fe2 each share edges with 6 Fe. Through its 5 O and 1 Cl, Fe3 shares edges with 6 Fe.", "Another structure of this formula, a measured one (COD 8104545) in space group Pnma, lies 2 meV per atom above the crystal, which counts as a tie, and has nearly the same volume.", "Its opposed Fe moments are equal, as in an antiferromagnet, and it counts as ferrimagnetic only because no symmetry relates their sites.", "Occupations of the d shells' natural orbitals, out of 1 for each spin, with U = 2.5 eV on Fe: Fe2, majority 1.00 × 3, 0.99 × 2 and minority 0.99, 0.13, 0.07, 0.03, 0.02; Fe1, majority 1.00 × 3, 0.99 × 2 and minority 0.99, 0.14, 0.06, 0.04, 0.02; Fe3, majority 1.00 × 4, 0.99 and minority 0.99, 0.13, 0.07, 0.03, 0.02.", "The electrons with a U may settle in several states, and this is the lowest that a search found in this cell. The orbitals with a U have less symmetry than the starting structure, and the atoms were free to follow.", "The band gap is direct, at Γ. Both edges of the gap belong to the spin of the positive moments. The valence bands are as high at a point near k = (0.17, 0, −0.02), to within 0.01 eV. Here k is in the reciprocal axes of the conventional cell."]}, "run_times": {"relaxation_and_ground_state": ["The learned potential PET-OMat, first guess at the structure, which DFT may not use (36 atoms): 11 s on 4 vCPUs (AMD EPYC).", "r²SCAN+U single point, 9 runs (36 atoms, 24 k-points): from 13 s (light settings) to 87 s (spin-polarised) on 4 vCPUs (AMD EPYC), summing to 6.3 min.", "r²SCAN+U single point, 96 runs (spin-polarised): from 10 s (36 atoms, 24 k-points, light settings) to 78 s (36 atoms, 96 k-points) on 16 vCPUs (AMD EPYC), summing to 37 min.", "r²SCAN+U search for the lowest filling of the orbitals, 3 runs (36 atoms, 8 k-points, spin-polarised, light settings): 4.6 to 5.5 min each on 4 vCPUs (AMD EPYC), summing to 15 min.", "r²SCAN+U relaxation, 10 runs (36 atoms, spin-polarised): from 33 s (24 k-points, 6 steps) to 7.0 min (96 k-points, 16 steps) on 16 vCPUs (AMD EPYC), summing to 25 min.", "r²SCAN+U single point with band energies, 2 runs (36 atoms, 96 k-points, spin-polarised): 85 s (bands at 22 k-points) and 2.3 min (bands at 114 k-points) on 16 vCPUs (AMD EPYC).", "Together these used 19 vCPU-hours."]}}